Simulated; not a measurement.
{"compound": "Sn(tBu)2(C5H4NSe)2", "formula": "C18H26N2Se2Sn", "g_per_mol": 547.1, "ligands_with_charges_guessed_from_their_bond_lengths": {"tBu": "C[C-](C)C, bound by 1 C", "C5H4NSe": "[Se-]c1ccccn1, bound by 1 Se"}, "crystal": "The start is a measured structure (at 298 K, Sharma et al., 2012, doi:10.1039/c2dt31197f; COD 7030178). As it's used here, it's in C2 and is made of molecules, with 1 C18H26N2Se2Sn in a primitive cell.", "method": "Plane-wave PAW DFT in VASP 6.6.1, at 520 eV, without spin–orbit coupling. rev-vdW-DF2 relaxed the crystal, with its cell and in its starting symmetry unless a mode at Γ proved clearly unstable, and the free molecule. r²SCAN-D4, r²SCAN+rVV10 and, in all but the dearest crystals, PBE0-D4 are single points on those structures. The compound is taken to stay this crystal and to evaporate whole: melting, other crystal forms, the loss of a ligand and decomposition weren't calculated, so a value doesn't show that it can be sublimed. Each molecule is in a cube that keeps it over 9 Å from its images, with a dipole correction. The crystal's k-mesh is 2×2×2 for its energies, in a primitive cell of 7.2×8.4×10.2 Å. PBE0's exact exchange is cut off at 7 Å in both phases. No larger or smaller molecule was tried in the vapour. Every method shares rev-vdW-DF2's harmonic vibrations. The crystal has no thermal expansion or disorder, which overstates the entropy of sublimation and the pressure. The gas is ideal, with one conformer and any mirror image. Above its melting point the real pressure is the liquid's, which is lower. The vibrations come from finite differences, of 0.015 Å in the gas and 0.015 Å in the crystal, in a cell of 196 atoms at one k-point, with Phonopy and no dipole–dipole correction. Imaginary modes count as real, and none as under 8 cm⁻¹. By our own approximation, each group that can turn has a weak further spring, so that its entropy tends to a free rotor's and doesn't grow without limit.", "known_errors": ["In a check against measurements, rev-vdW-DF2 met our marks for enthalpies and temperatures, but missed our mark for changes between like compounds. They're mostly halides, carbonyls, cyclopentadienyls and β-diketonates, with no amide or alkoxide. Some vibrations, single points and gases' shapes were redone after its first scores.", "On 69 measured crystals the enthalpy's mean error was 13% in rev-vdW-DF2, 13% in r²SCAN-D4, 19% in r²SCAN+rVV10 and 11% in PBE0-D4, with biases of +8%, +3%, +17% and +3%. Part of that is the measurements', as two of one compound differ by 13% on average, in the 39 that have several. In rev-vdW-DF2 the change between 92 like pairs was off by 14 kJ/mol (81% of its mean size), with the right sign in 40 of the 53 changes of 10 kJ/mol or more.", "On 29, the kelvins at which a measured pressure is reached were off by 8%, 12%, 8% and 12%, in that order of methods, and the pressures by a mean 1.0, 1.6, 1.0 and 1.7 powers of ten. For the 16 metal-organics, hypothetical packings included, log10 of the calculated pressure over the measured one averaged +1.2, +1.9, +0.1 and +2.4, and 9 M(acac)3's entropies of sublimation were 12 to 20% too high, which r²SCAN+rVV10's high enthalpies offset.", "Hypothetical packings were off by 24% in 25 enthalpies and 15% in 6 temperatures, in rev-vdW-DF2. The worst temperature, ZrBr4's, was off by -44%.", "A second DFT program, our DFT code, repeated 44 early crystals' static energies on the same structures. It differed by a mean 1.5% in r²SCAN+rVV10, but was always lower in rev-vdW-DF2: by 4 to 7% for compounds with carbon, and by up to 18% for halides.", "In small crystals, 680 eV (six tested) or finer grids (five) moved the static energies by 0.6% at most. Another 3 Å on the least vacuum and the mesh's least repeat (eleven) moved them by up to 0.3%, or 2% in SbI3. A larger cell for the vibrations moved six crystals' entropies by up to 1.6%, and their lowest optical modes by up to 7%, but in 39 whose first cell had forces of over 0.04 eV/Å it moved the entropy by up to 6%, and in 17 of those a low mode by 10 to 58%. ", "For a random 30 early molecules of over 35 atoms, a longer search of the gas's shapes, from another seed, gained at most 0.6 kJ/mol (0.3% of the static energy). "], "spin": {"net_unpaired_electrons": "0", "about": "No other spin of the crystal's own molecule was calculated."}, "sublimation": [{"change": "Sn(tBu)2(C5H4NSe)2, crystal → Sn(tBu)2(C5H4NSe)2, gas", "static_energy_kJ_per_mol": {"rev-vdW-DF2": 147.1, "r²SCAN-D4": 134.6, "r²SCAN+rVV10": 149.9, "PBE0-D4": 138.4, "range": "15.3 kJ/mol, 11% of their mean size"}, "enthalpy_at_298_K_kJ_per_mol": {"rev-vdW-DF2": 143.9, "r²SCAN-D4": 131.5, "r²SCAN+rVV10": 146.7, "PBE0-D4": 135.2, "range": "15.2 kJ/mol, 11% of their mean size"}, "entropy_at_298_K_and_1_bar_J_per_mol_K": 229, "zero_point_change_kJ_per_mol": -1.2}], "vapour_pressure_over_the_crystal": {"°C": [25, 175, 225, 275], "log10_Pa": {"r²SCAN-D4": [-6.1, 1.6, 4.3], "r²SCAN+rVV10": [-8.7, -0.2, 1.5, 2.8], "PBE0-D4": [-6.7, 1.1, 2.7, 4.0]}, "K_at_which_it_is_133_Pa_(1_Torr)": {"rev-vdW-DF2": 510, "r²SCAN-D4": 465, "r²SCAN+rVV10": 520, "PBE0-D4": 478, "range": "55 K, 11% of their mean size"}}, "parts_of_the_first_static_energy_kJ_per_mol": {"parting_the_rigid_molecules_in_rev-vdW-DF2": 151.6, "their_relaxing_in_the_gas_in_rev-vdW-DF2": -4.6, "the_D4_term_of_r²SCAN-D4": 89.4, "the_D4_term_of_PBE0-D4": 146.8}, "in_rev-vdW-DF2": {"mean_bonds_Å": {"measured": {"Sn–Se": 2.622, "Sn–C": 2.246}, "relaxed_crystal": {"Sn–Se": 2.678, "Sn–C": 2.26}, "gas": {"Sn–Se": 2.671, "Sn–C": 2.265}}, "crystal": {"density_g_per_cm3": 1.828, "short_contacts_between_molecules_Å": {"Se···H": 2.87, "C···H": 2.86, "H···H": 2.3}, "lowest_optical_modes_at_Γ_cm-1": "32 45 48 50 58 61 66 69 76 80 96 101", "space_group": "C2", "hall_symbol": "C 2y", "cell_Å_and_degrees": [15.203, 7.208, 10.171, 90.0, 116.936, 90.0], "fractional_sites": "Sn 0.0000 0.5931 0.0000; Se 0.8843 0.3237 0.8263; N 0.8227 0.6900 0.7637; C 0.7604 0.8306 0.6955; C 0.7931 0.5149 0.7189; C 0.6665 0.8036 0.5801; C 0.7001 0.4756 0.6015; C 0.6363 0.6221 0.5316; C 0.5135 0.1556 0.7059; C 0.6766 0.1335 0.9255; C 0.5729 0.4223 0.8836; C 0.5724 0.2115 0.8673; H 0.7878 0.9703 0.7356; H 0.6188 0.9221 0.5277; H 0.6791 0.3322 0.5667; H 0.5638 0.5957 0.4392; H 0.5496 0.2169 0.6428; H 0.9370 0.7065 0.6574; H 0.5122 0.0038 0.6920; H 0.7106 0.1881 0.8573; H 0.6767 0.9808 0.9193; H 0.7249 0.1749 0.0398; H 0.9976 0.9794 0.8394; H 0.6147 0.4680 0.9989; H 0.6086 0.4867 0.8207"}, "gas": {"Sn(tBu)2(C5H4NSe)2": {"search": "The learned potential OrbMol-v2 relaxed 32 shaken starts, with any groups turned, and no other isomer tried. DFT relaxed the shape that it has in the crystal's start, and the potential's lowest. They ended within 0.3 kJ/mol.", "ligand_atoms_at_bonding_distance": "Sn has 2 C and 2 Se", "dipole_D": 4.04, "symmetry_within_0.3_Å": {"symmetry_number": 2}, "lowest_modes_cm-1": "27 27 33 37 41 63 66 67 81 85 109 121", "structure_Å": "Sn 0.126 0.038 -0.055; Se -2.417 0.680 -0.556; Se -0.664 -1.605 1.896; N -0.382 1.837 -2.065; N 2.051 -1.335 1.339; C 0.161 2.621 -3.011; C 3.368 -1.561 1.476; C -1.723 1.818 -1.920; C 1.189 -1.978 2.153; C -0.595 3.422 -3.858; C 3.894 -2.431 2.423; C -2.562 2.598 -2.736; C 1.637 -2.876 3.138; C -1.988 3.404 -3.710; C 3.000 -3.100 3.269; C -0.253 -1.238 -2.888; C 0.898 -2.738 -1.278; C 2.134 -0.773 -2.246; C 0.089 3.034 0.849; C 2.367 2.124 0.288; C 1.240 1.534 2.459; C 0.781 -1.295 -1.765; C 1.032 1.839 0.977; H 1.253 2.599 -3.086; H 4.024 -1.014 0.791; H -0.109 4.042 -4.612; H 4.972 -2.582 2.497; H -3.643 2.563 -2.596; H 0.916 -3.382 3.782; H -2.621 4.018 -4.354; H 3.371 -3.793 4.028; H 0.063 -1.933 -3.690; H -0.342 -0.238 -3.333; H -1.251 -1.554 -2.547; H 1.170 -3.377 -2.140; H -0.053 -3.115 -0.872; H 1.674 -2.866 -0.513; H 2.071 0.264 -2.613; H 2.899 -0.816 -1.455; H 2.494 -1.399 -3.086; H 0.529 3.888 1.401; H -0.900 2.829 1.286; H -0.054 3.353 -0.192; H 3.067 1.279 0.378; H 2.847 3.003 0.764; H 2.239 2.359 -0.780; H 1.962 0.725 2.628; H 0.298 1.268 2.962; H 1.636 2.444 2.951"}}}, "run_times": ["r²SCAN single point on a molecule, to choose its spin, in VASP (49 atoms): 67 s on 16 vCPUs (Intel Xeon).", "rev-vdW-DF2 relaxation of a crystal and its cell in VASP (49 atoms): 518 s on 16 vCPUs (AMD EPYC).", "rev-vdW-DF2 force constants of a crystal by finite differences in VASP, 3 runs (196 atoms): 3,528 to 4,189 s each on 16 vCPUs (AMD EPYC, Intel Xeon).", "phonons and free energies from the force constants, in Phonopy (49 atoms): 3 s on 4 vCPUs (AMD EPYC).", "single points on a crystal, up to r²SCAN+rVV10, in VASP (49 atoms): 295 s on 16 vCPUs (AMD EPYC).", "single points on a crystal, up to PBE0, in VASP (49 atoms): 2,953 s on 16 vCPUs (AMD EPYC).", "rev-vdW-DF2 single point on a molecule in its crystal's shape, in VASP (49 atoms): 133 s on 16 vCPUs (Intel Xeon).", "a search of a molecule's shapes, with the learned potential OrbMol-v2 (49 atoms): 230 s on 8 vCPUs (AMD EPYC).", "rev-vdW-DF2 relaxation of a molecule in VASP, 2 runs (49 atoms): 513 to 1,562 s each on 16 vCPUs (AMD EPYC).", "rev-vdW-DF2 force constants of a molecule by finite differences in VASP, 4 runs (49 atoms): 1,590 to 2,003 s each on 16 vCPUs (AMD EPYC).", "single points on a molecule, up to r²SCAN+rVV10, in VASP (49 atoms): 606 s on 16 vCPUs (AMD EPYC).", "single points on a molecule, up to PBE0, in VASP (49 atoms): 257 s on 16 vCPUs (AMD EPYC)."]}